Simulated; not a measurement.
{"molecule": "Y(SiH3)Cl2", "what": "How dichloro(silyl)yttrium ionises, takes up an electron and breaks into ions, in the gas", "formula": "H3Cl2SiY", "ligands": {"SiH3": "silyl"}, "about": "Each species is calculated as one molecule in vacuum, in its lowest form found. Molecules are chosen to fill series, and some have never been made.", "series": ["The ions of M(SiH3)Cl2, in the gas", "The ions of YCl2X, in the gas", "The ions of Y(SiH3)₃₋ₙClₙ, in the gas", "Ions by the loss of SiH3 from M(SiH3)Cl2, in the gas", "Ions by the loss of X from YCl2X, in the gas", "Ions by the loss of Cl from M(SiH3)Cl2, in the gas", "Ions by the loss of Cl from YCl2X, in the gas"], "method": {"program": "PySCF 2.15.1, with density fitting. Our own code converges most of its orbitals, by direct minimisation, moves the atoms, and does some of its sums in a faster order.", "structures": "Relaxed in ωB97X-D3(BJ) and def2-TZVP (def2-SVP on C and H past 12 atoms), with core potentials beyond Kr, and with diffuse s and p functions for an anion. Differences of its forces gave the harmonic vibrations. Hirshfeld's charges and spins rest on spherical, spin-restricted Hartree–Fock atoms in their ground configurations, with fractional fillings.", "search": "A neutral's shapes, conformers and spins were searched with the learned potential OrbMol-v2, and then with DFT. Each ion was relaxed in its likely spins, first in def2-SVP, from the neutral's structure, from forms that the potential proposed and, with up to 8 atoms, from stretched and bent ones. It's the lowest form that any start reached, even if its bonds changed. Other isomers weren't searched for, and may lie lower.", "energies": "Differences of single points on those structures, with all electrons and scalar relativity (X2C), in x2c-TZVPPall with diffuse s, p and d functions (on H, x2c-TZVPall with a diffuse s). Each electronic state is the lowest found in ωB97X-D3(BJ), and the other methods start from it. Open shells are unrestricted, and so is a singlet where that was found to lower it. The main method is ωB97M-V, whose VV10 term is added after convergence, and B2GP-PLYP is a double hybrid. Each species has the spin that is lowest in ωB97M-V, unless all three other functionals put another lower. PBE0, and r²SCAN more so, tend to spread a hole or an extra electron too widely, which makes such ions too stable. An anion counts only if it holds its electron, in ωB97M-V and at its own structure, since the energy of one that doesn't depends on the basis.", "CCSD(T)": "On BHandHLYP's determinant of the same state, in x2c-QZVPPall with diffuse s to f functions (on H, x2c-TZVPPall with diffuse s and p). The empty orbitals are cut to the natural ones with fillings over about 10⁻⁴, and MP2 adds the rest. The valence is correlated, with the outer core of groups 1 to 12 and the filled d shell of groups 13 and 14. It isn't extrapolated to a complete basis.", "shared_terms": "Every method's value includes the same spin–orbit shift, from two-component X2C with Boettger's screening, in a split-valence basis, with 30% exact and 70% non-collinear Slater exchange, whose spin part is scaled where a transition metal's spin would otherwise change. In tests that scaling itself lowered a state by up to 0.14 eV (2% of an ionisation energy), and which states had it isn't recorded. The shift can also miss much of a degenerate level's lowering, which matters most in small radicals of heavy metals. Adiabatic values and thresholds are for 0 K, with the same unscaled zero-point energies. Vertical ones have none. An affinity is positive where the anion lies below the neutral.", "neutrals_whose_search_was_refined_in_PBE0-D3(BJ)_in_dft": ["Y(SiH3)Cl2", "YCl2", "SiH3"]}, "checks_against_measurements": ["On 24 measured vertical ionisation energies of transition metals' compounds (d⁰ and d¹⁰ halides and oxides, metallocenes and two carbonyls), ωB97M-V is off by a mean of 0.22 eV (2.3%), which passes the limit of 5% that was set beforehand, as do its trends. It had no case like this one, so this counts as unchecked.", "On 23 measured adiabatic ionisation energies of transition metals' compounds (small oxides, carbonyls, Cp compounds and three monofluorides), ωB97M-V is off by a mean of 0.22 eV (2.9%), which passes the limit of 5% that was set beforehand, as do its trends. It had no case like this one, so this counts as unchecked.", "On 36 measured adiabatic electron affinities of transition metals' compounds (mostly oxides and carbonyls, with only two halides), ωB97M-V is off by a mean of 0.20 eV (9.8%), which passes the limit of 12% that was set beforehand, as do its trends. It had no case like this one, so this counts as unchecked.", "On 14 measured vertical detachment energies (two thirds of them of metal halides' closed-shell anions), ωB97M-V is off by a mean of 0.13 eV (2.7%), but that is too few to judge. It gave no value for 1 more. Its mean signed error is -2.0%, and its largest is 0.22 eV. Its differences between related molecules are 17% off, and 5 of the 5 that are clearly not zero have the right sign. The other methods' mean errors are PBE0-D3(BJ) 11.1% on 14, r²SCAN-D4 15.0% on 14, B2GP-PLYP-D3(BJ) 5.4% on 14, CCSD(T) 1.2% on 14.", "On 16 measured thresholds of dissociative ionisation (of halomethanes, three hydrides and three carbonyls), ωB97M-V is off by a mean of 0.25 eV (2.1%), which passes the limit of 3% that was set beforehand, as do its trends. It had no case like this one, so this counts as unchecked.", "Vertical affinities and the other thresholds have no check of their own."], "check_of_the_search": "120 of these molecules, of up to 25 atoms, were drawn at random and calculated again from other starts, with twice the search. Of 63 main-group ones, 59 kept their ionisation energies and adiabatic affinity within 0.05 eV (about 0.5% of an ionisation energy), and in 1 a value changed by over 0.2 eV or only one search found the ion. Of 57 with a transition metal, 54 kept their ionisation energies and adiabatic affinity within 0.05 eV (about 0.5% of an ionisation energy), and in none a value changed by over 0.2 eV or only one search found the ion.", "check_in_a_second_code": "Psi4 1.11 repeated ωB97M-V's single points for 56 small molecules drawn at random, from its own first guess and with no search for the electronic state. Of 99 adiabatic ionisation energies and affinities, 88 agree within 0.02 eV (about 0.2% of an ionisation energy, or 1% of an affinity), and 9 differ by over 0.1 eV. In 8 of those Psi4's total energies are the higher, as they would be if it stopped in a higher state. The median difference is 0.3 meV. ", "ionisation": {"vertical_ionisation_energy": {"eV": {"ωB97M-V": 9.04, "PBE0-D3(BJ)": 8.84, "r²SCAN-D4": 8.7, "B2GP-PLYP-D3(BJ)": 8.88, "CCSD(T)": 8.99}, "agreement": "They agree on its sign, and span 0.34 eV (4% of ωB97M-V's).", "of_which_eV": {"spin–orbit": 0.0}}, "adiabatic_ionisation_energy": {"eV": {"ωB97M-V": 8.28, "PBE0-D3(BJ)": 8.03, "r²SCAN-D4": 7.93, "B2GP-PLYP-D3(BJ)": 8.05, "CCSD(T)": 8.22}, "agreement": "They agree on its sign, and span 0.35 eV (4% of ωB97M-V's).", "of_which_eV": {"zero-point": 0.0, "spin–orbit": 0.0}}, "the_ion's_relaxation_from_the_neutral's_structure_in_ωB97M-V_eV": -0.77, "the_orbital_that_is_emptied_in_ωB97M-V": {"percent_on": {"Si 3p": 62, "H 1s": 9, "Y 5s": 7, "Y 4d": 7, "Si 3s": 5, "beyond the free atoms' filled and partly filled shells": 6}, "rms_radius_Å": 1.7, "without_that_electron_it_is_a": "doublet"}}, "attachment": {"vertical_electron_affinity": {"eV": {"ωB97M-V": 1.36, "PBE0-D3(BJ)": 1.48, "r²SCAN-D4": 1.54, "B2GP-PLYP-D3(BJ)": 1.41, "CCSD(T)": 1.42}, "agreement": "They agree on its sign, and span 0.18 eV (13% of ωB97M-V's).", "of_which_eV": {"spin–orbit": 0.0}}, "adiabatic_electron_affinity": {"eV": {"ωB97M-V": 1.51, "PBE0-D3(BJ)": 1.61, "r²SCAN-D4": 1.66, "B2GP-PLYP-D3(BJ)": 1.56, "CCSD(T)": 1.61}, "agreement": "They agree on its sign, and span 0.15 eV (10% of ωB97M-V's).", "of_which_eV": {"zero-point": 0.02, "spin–orbit": 0.0}}, "anion's_vertical_detachment_energy": {"eV": {"ωB97M-V": 1.64, "PBE0-D3(BJ)": 1.73, "r²SCAN-D4": 1.75, "B2GP-PLYP-D3(BJ)": 1.69, "CCSD(T)": 1.74}, "agreement": "They agree on its sign, and span 0.11 eV (7% of ωB97M-V's).", "of_which_eV": {"spin–orbit": 0.0}}, "the_ion's_relaxation_from_the_neutral's_structure_in_ωB97M-V_eV": -0.13, "the_extra_electron's_orbital_in_the_relaxed_anion_in_ωB97M-V": {"percent_on": {"Y 4d": 39, "Y 5s": 37, "beyond the free atoms' filled and partly filled shells": 20}, "rms_radius_Å": 2.1, "without_that_electron_it_is_a": "singlet"}}, "breaking": {"a_threshold_is": "The least energy that an electron has to bring, for two parts at rest in their lowest forms. An ion can appear later than that, since no barrier or rate of breaking is calculated, and attachment happens only at the molecule's resonances, which aren't calculated either. A negative threshold means that the step gives out energy. To break a bond into neutrals or an ion pair, an electron usually has to excite the molecule first, which can take several eV more than the energy given. Only the breaks that are listed were calculated, and another, such as one within a ligand or the loss of H2 or HX, may need less.", "breaks": [{"parts": [{"species": "YCl2", "name": "yttrium dichloride", "spins": {"YCl2": "doublet", "YCl2⁺": "singlet", "YCl2⁻": "singlet"}, "in_ωB97M-V_eV": {"adiabatic ionisation energy": 6.56, "adiabatic electron affinity": 1.59}}, {"species": "SiH3", "name": "silyl radical", "spins": {"SiH3": "doublet", "SiH3⁺": "singlet", "SiH3⁻": "singlet"}, "in_ωB97M-V_eV": {"adiabatic ionisation energy": 7.97, "adiabatic electron affinity": 1.45}}], "thresholds": [{"bond dissociation energy at 0 K": "Y(SiH3)Cl2 → YCl2 + SiH3", "eV": {"ωB97M-V": 2.51, "PBE0-D3(BJ)": 2.39, "r²SCAN-D4": 2.3, "B2GP-PLYP-D3(BJ)": 2.38, "CCSD(T)": 2.47}, "agreement": "They agree on its sign, and span 0.21 eV (8% of ωB97M-V's).", "of_which_eV": {"zero-point": -0.06, "spin–orbit": 0.0}}, {"dissociative ionisation": "e⁻ + Y(SiH3)Cl2 → YCl2⁺ + SiH3 + 2 e⁻", "eV": {"ωB97M-V": 9.07, "PBE0-D3(BJ)": 8.97, "r²SCAN-D4": 8.82, "B2GP-PLYP-D3(BJ)": 9.01, "CCSD(T)": 9.11}, "agreement": "They agree on its sign, and span 0.29 eV (3% of ωB97M-V's).", "of_which_eV": {"zero-point": -0.05, "spin–orbit": 0.0}, "dissociation_energy_of_Y(SiH3)Cl2⁺_into_these_in_ωB97M-V_eV": 0.8}, {"dissociative ionisation": "e⁻ + Y(SiH3)Cl2 → YCl2 + SiH3⁺ + 2 e⁻", "eV": {"ωB97M-V": 10.49, "PBE0-D3(BJ)": 10.62, "r²SCAN-D4": 10.64, "B2GP-PLYP-D3(BJ)": 10.4, "CCSD(T)": 10.56}, "agreement": "They agree on its sign, and span 0.24 eV (2% of ωB97M-V's).", "of_which_eV": {"zero-point": -0.03, "spin–orbit": 0.0}, "dissociation_energy_of_Y(SiH3)Cl2⁺_into_these_in_ωB97M-V_eV": 2.21}, {"dissociative attachment": "e⁻ + Y(SiH3)Cl2 → YCl2⁻ + SiH3", "eV": {"ωB97M-V": 0.92, "PBE0-D3(BJ)": 1.03, "r²SCAN-D4": 1.11, "B2GP-PLYP-D3(BJ)": 0.86, "CCSD(T)": 0.83}, "agreement": "They agree on its sign, and span 0.28 eV (30% of ωB97M-V's).", "of_which_eV": {"zero-point": -0.07, "spin–orbit": 0.0}, "dissociation_energy_of_Y(SiH3)Cl2⁻_into_these_in_ωB97M-V_eV": 2.44}, {"dissociative attachment": "e⁻ + Y(SiH3)Cl2 → YCl2 + SiH3⁻", "eV": {"ωB97M-V": 1.07, "PBE0-D3(BJ)": 1.08, "r²SCAN-D4": 1.03, "B2GP-PLYP-D3(BJ)": 1.14, "CCSD(T)": 1.1}, "agreement": "They agree on its sign, and span 0.11 eV (10% of ωB97M-V's).", "of_which_eV": {"zero-point": -0.11, "spin–orbit": 0.0}, "dissociation_energy_of_Y(SiH3)Cl2⁻_into_these_in_ωB97M-V_eV": 2.58}, {"ion pair": "e⁻ + Y(SiH3)Cl2 → YCl2⁺ + SiH3⁻ + e⁻", "eV": {"ωB97M-V": 7.63, "PBE0-D3(BJ)": 7.65, "r²SCAN-D4": 7.55, "B2GP-PLYP-D3(BJ)": 7.77, "CCSD(T)": 7.74}, "agreement": "They agree on its sign, and span 0.22 eV (3% of ωB97M-V's).", "of_which_eV": {"zero-point": -0.1, "spin–orbit": 0.0}}]}, {"parts": [{"species": "Y(SiH3)Cl", "name": "chloro(silyl)yttrium", "spins": {"Y(SiH3)Cl": "doublet", "Y(SiH3)Cl⁺": "singlet", "Y(SiH3)Cl⁻": "singlet"}, "in_ωB97M-V_eV": {"adiabatic ionisation energy": 6.32, "adiabatic electron affinity": 1.53}}, {"species": "Cl", "name": "chlorine atom", "spins": {"Cl": "doublet", "Cl⁺": "triplet", "Cl⁻": "singlet"}, "in_ωB97M-V_eV": {"adiabatic ionisation energy": 12.99, "adiabatic electron affinity": 3.59}}], "thresholds": [{"bond dissociation energy at 0 K": "Y(SiH3)Cl2 → Y(SiH3)Cl + Cl", "eV": {"ωB97M-V": 5.42, "PBE0-D3(BJ)": 5.29, "r²SCAN-D4": 5.35, "B2GP-PLYP-D3(BJ)": 5.3, "CCSD(T)": 5.41}, "agreement": "They agree on its sign, and span 0.13 eV (2% of ωB97M-V's).", "of_which_eV": {"zero-point": -0.04, "spin–orbit": -0.04}}, {"dissociative ionisation": "e⁻ + Y(SiH3)Cl2 → Y(SiH3)Cl⁺ + Cl + 2 e⁻", "eV": {"ωB97M-V": 11.74, "PBE0-D3(BJ)": 11.62, "r²SCAN-D4": 11.68, "B2GP-PLYP-D3(BJ)": 11.64, "CCSD(T)": 11.79}, "agreement": "They agree on its sign, and span 0.17 eV (1% of ωB97M-V's).", "of_which_eV": {"zero-point": -0.02, "spin–orbit": -0.04}, "dissociation_energy_of_Y(SiH3)Cl2⁺_into_these_in_ωB97M-V_eV": 3.46}, {"dissociative ionisation": "e⁻ + Y(SiH3)Cl2 → Y(SiH3)Cl + Cl⁺ + 2 e⁻", "eV": {"ωB97M-V": 18.41, "PBE0-D3(BJ)": 18.26, "r²SCAN-D4": 18.38, "B2GP-PLYP-D3(BJ)": 18.19, "CCSD(T)": 18.31}, "agreement": "They agree on its sign, and span 0.22 eV (1% of ωB97M-V's).", "of_which_eV": {"zero-point": -0.04, "spin–orbit": -0.01}, "dissociation_energy_of_Y(SiH3)Cl2⁺_into_these_in_ωB97M-V_eV": 10.13}, {"dissociative attachment": "e⁻ + Y(SiH3)Cl2 → Y(SiH3)Cl⁻ + Cl", "eV": {"ωB97M-V": 3.89, "PBE0-D3(BJ)": 3.95, "r²SCAN-D4": 3.97, "B2GP-PLYP-D3(BJ)": 3.83, "CCSD(T)": 3.73}, "agreement": "They agree on its sign, and span 0.24 eV (6% of ωB97M-V's).", "of_which_eV": {"zero-point": -0.07, "spin–orbit": -0.05}, "dissociation_energy_of_Y(SiH3)Cl2⁻_into_these_in_ωB97M-V_eV": 5.4}, {"dissociative attachment": "e⁻ + Y(SiH3)Cl2 → Y(SiH3)Cl + Cl⁻", "eV": {"ωB97M-V": 1.83, "PBE0-D3(BJ)": 1.77, "r²SCAN-D4": 1.78, "B2GP-PLYP-D3(BJ)": 1.79, "CCSD(T)": 1.89}, "agreement": "They agree on its sign, and span 0.12 eV (7% of ωB97M-V's).", "of_which_eV": {"zero-point": -0.04, "spin–orbit": 0.0}, "dissociation_energy_of_Y(SiH3)Cl2⁻_into_these_in_ωB97M-V_eV": 3.35}, {"ion pair": "e⁻ + Y(SiH3)Cl2 → Y(SiH3)Cl⁺ + Cl⁻ + e⁻", "eV": {"ωB97M-V": 8.16, "PBE0-D3(BJ)": 8.1, "r²SCAN-D4": 8.11, "B2GP-PLYP-D3(BJ)": 8.13, "CCSD(T)": 8.27}, "agreement": "They agree on its sign, and span 0.17 eV (2% of ωB97M-V's).", "of_which_eV": {"zero-point": -0.02, "spin–orbit": 0.0}}]}], "notes": ["In ωB97M-V the lowest dissociative ionisation here is e⁻ + Y(SiH3)Cl2 → YCl2⁺ + SiH3 + 2 e⁻, at 9.07 eV. It's the lowest in the other methods too.", "In ωB97M-V the lowest dissociative attachment here is e⁻ + Y(SiH3)Cl2 → YCl2⁻ + SiH3, at 0.92 eV. Another is lower in r²SCAN-D4."]}, "structures": [{"species": "Y(SiH3)Cl2", "spin": "singlet", "in_ωB97X-D3(BJ)": {"parts": [{"part": "Y", "count": 1, "Hirshfeld_charge_e": 0.83}, {"part": "SiH3", "count": 1, "distances_Å": {"Y–Si": 2.857}, "Hirshfeld_charge_e": -0.25}, {"part": "Cl", "count": 2, "distances_Å": {"Y–Cl": 2.432}, "Hirshfeld_charge_e": -0.29}], "angles_degrees": {"Cl–Y–Cl": [125], "Cl–Y–Si": [117, 118]}, "zero_point_energy_eV": 0.692, "harmonic_wavenumbers_cm⁻¹": "29 56 68 74 259 273 310 363 404 873 954 957 2174 2184 2188", "atoms_Å": "Y 0.000 0.000 0.000; Si -2.244 0.649 1.645; H -1.820 1.085 3.013; H -3.094 1.763 1.126; H -3.177 -0.496 1.873; Cl 1.090 1.815 -1.196; Cl 0.838 -2.277 0.139"}}, {"species": "Y(SiH3)Cl2⁺", "spin": "doublet", "⟨S²⟩_in_ωB97M-V": 0.75, "starts_relaxed": {"by the learned potential": 22, "by DFT": 8}, "in_ωB97X-D3(BJ)": {"parts": [{"part": "Y", "count": 1, "Hirshfeld_charge_e": 1.05, "Hirshfeld_spin": 0.28}, {"part": "SiH3", "count": 1, "distances_Å": {"Y–Si": 3.485}, "Hirshfeld_charge_e": 0.32, "Hirshfeld_spin": 0.71}, {"part": "Cl", "count": 2, "distances_Å": {"Y–Cl": 2.356}, "Hirshfeld_charge_e": -0.19, "Hirshfeld_spin": 0.01}], "angles_degrees": {"Cl–Y–Cl": [116], "Cl–Y–Si": [92, 93]}, "zero_point_energy_eV": 0.694, "harmonic_wavenumbers_cm⁻¹": "29 39 83 90 198 204 234 414 434 738 926 930 2262 2302 2306", "atoms_Å": "Y 0.000 0.000 0.000; Si -1.433 1.211 2.937; H -0.332 1.175 3.918; H -1.949 2.546 2.579; H -2.416 0.113 2.998; Cl 0.551 -2.054 1.015; Cl -2.049 0.040 -1.162"}}, {"species": "Y(SiH3)Cl2⁻", "spin": "doublet", "⟨S²⟩_in_ωB97M-V": 0.75, "starts_relaxed": {"by the learned potential": 22, "by DFT": 7}, "in_ωB97X-D3(BJ)": {"parts": [{"part": "Y", "count": 1, "Hirshfeld_charge_e": 0.19, "Hirshfeld_spin": 0.92}, {"part": "SiH3", "count": 1, "distances_Å": {"Y–Si": 2.918}, "Hirshfeld_charge_e": -0.42, "Hirshfeld_spin": 0.05}, {"part": "Cl", "count": 2, "distances_Å": {"Y–Cl": 2.501}, "Hirshfeld_charge_e": -0.38, "Hirshfeld_spin": 0.02}], "angles_degrees": {"Cl–Y–Cl": [117], "Cl–Y–Si": [110, 111]}, "zero_point_energy_eV": 0.674, "harmonic_wavenumbers_cm⁻¹": "56 61 74 100 238 281 300 309 336 887 965 966 2095 2097 2103", "atoms_Å": "Y 0.000 0.000 0.000; Si -1.632 0.858 2.261; H -0.895 1.253 3.516; H -2.510 2.064 2.027; H -2.626 -0.145 2.791; Cl 1.422 1.888 -0.817; Cl 1.151 -2.161 0.509"}}], "run_times": ["ωB97X-D3(BJ) relaxations of a neutral species, with its vibrations, and its single points in four functionals and with spin–orbit coupling, and its ions at that structure, its Hartree–Fock orbitals and its dipole in small fields, in PySCF, 5 runs (1 to 7 atoms): 20 to 937 s each on 4 vCPUs (AMD EPYC, Intel Xeon).", "CCSD(T) in a quadruple-zeta basis, in PySCF, 12 runs (3 to 7 atoms): 43 to 1,239 s each on 8 vCPUs (AMD EPYC, Intel Xeon).", "search over the ions' shapes, conformers and spins, with the learned potential OrbMol-v2, 4 runs (3 to 7 atoms): 14 to 32 s each on 4 vCPUs (AMD EPYC).", "ωB97X-D3(BJ) relaxations of a cation, with its vibrations, and its single points in four functionals and with spin–orbit coupling, in PySCF, 5 runs (1 to 7 atoms): 14 to 921 s each on 4 vCPUs (AMD EPYC, Intel Xeon).", "ωB97X-D3(BJ) relaxations of an anion, with its vibrations, and its single points in four functionals and with spin–orbit coupling, in PySCF, 5 runs (1 to 7 atoms): 13 to 983 s each on 4 vCPUs (AMD EPYC).", "CCSD(T) in a quadruple-zeta basis, in PySCF, 6 runs (1 to 4 atoms): 6 to 25 s each on 4 vCPUs (AMD EPYC).", "search over shapes, conformers and spins, with the learned potential OrbMol-v2 (6 atoms): 22 s on 4 vCPUs (AMD EPYC)."]}